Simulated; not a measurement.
{"formula": "Cu3SbSe4", "space_group": "I-42m", "property": "the elastic constants, and the bulk, shear and Young's moduli", "method": {"name": "small strains, starting from the crystal as relaxed in LAK", "program": "VASP 6.6.1", "run_in": "LAK", "as_run": ["VASP strained the relaxed crystal, in LAK."], "in_general": "The cell is strained slightly along each independent direction, its atoms are relaxed, and the elastic constants are read from the stresses, in the ground state's own method and magnetic order. The moduli are Hill's means for a dense polycrystal at 0 K. They say how a perfect crystal gives at first, and nothing of when it yields or breaks. Our DFT code, VASP or ABINIT gives the forces and stresses, and our own scripts fit the constants to them. Outside our DFT code they also relax the atoms, and they correct VASP's stress for its cutoff."}, "notes": ["VASP strained the relaxed crystal, in LAK."], "values": {"bulk_modulus_in_GPa": 56, "shear_modulus_in_GPa": 24, "Young's_modulus_in_GPa": 64}, "structure": {"cell": {"a": 5.775, "c": 11.538}, "sites": [["Cu", "2a", 0, 0, 0], ["Cu", "4d", 0, 0.5, 0.25], ["Sb", "2b", 0, 0, 0.5], ["Se", "8i", 0.236, 0.236, 0.1326]], "relaxed_in": "LAK", "starting_structure": "a measured one from the Crystallography Open Database"}, "notes_on_the_results": {"notes": ["Elastic constants in GPa (atoms relaxed under strains of about 2%, x along a and y in the plane of a and b): C₁₁ = 78.7, C₁₂ = 45.9, C₁₃ = 45.6, C₃₃ = 75.8, C₄₄ = 32.3, C₆₆ = 32.2.", "A polycrystal, by Hill's mean: bulk modulus 56.3 GPa, shear modulus 24.4 GPa, Young's modulus 63.9 GPa, Poisson's ratio 0.31."]}, "run_times": {"this_calculation": ["The learned potential PET-OMat, finite-difference Hessian to precondition DFT's relaxation, 4 runs (8 atoms): 10 to 12 s each on 4 vCPUs (Intel Xeon), summing to 43 s.", "VASP, LAK relaxation in a fixed cell for the elastic constants, 4 runs (8 atoms, 12×12×12 k-mesh): from 11 min (4 steps) to 63 min (5 steps) on 32 vCPUs (AMD EPYC), summing to 2.3 h.", "Together these used 74 vCPU-hours."]}}